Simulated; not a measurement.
{"formula": "Au2InAlTe4", "space_group": "I-4", "property": "infrared spectrum", "method": {"name": "r²SCAN+rVV10, from the harmonic vibrations at Γ and the Born charges, with the response to a field in r²SCAN", "program": "dft", "known_error": "In our tests of r²SCAN on 200 measured infrared and Raman lines of 41 crystals, half of the frequencies were within 1.6% and nine in ten within 7%, soft ones worst, but no intensity was compared with a measurement."}, "notes": ["By symmetry, the optical modes are 3A, seen in Raman spectra alone; and 6B + 6E, seen in both Raman and infrared spectra.", "Only a few kinds of bond are examined in naming a mode's motion, so it may also stretch others.", "The lines are at their harmonic, transverse frequencies. Stability away from Γ wasn't calculated. Intensities are areas, averaged over directions and for a mole of the formula as it's written. A relative one has the largest as 100, and is null where symmetry forbids the line. Brackets give the direction of the field that is absorbed. Only the main shares of the kinetic energy are given.", "The remaining notes are on the crystal's structure and ground state.", "The ground state's two gaps alone don't show whether spin–orbit coupling has inverted the bands.", "Without spin–orbit coupling, a narrow gap in r²SCAN+rVV10 of a compound of Sb, Te, Hg or Tl can be too wide as well as too narrow.", "With spin–orbit coupling a gap in r²SCAN+rVV10 is usually too narrow, unless the bands are inverted, so it needn't be nearer the real one than the gap without."], "caution": "Some of these results are doubtful; see the notes after them.", "structure": {"cell": {"a": 6.312, "c": 12.503}, "sites": [["Au", "2a", 0, 0, 0], ["Au", "2c", 0, 0.5, 0.25], ["In", "2b", 0, 0, 0.5], ["Al", "2d", 0, 0.5, 0.75], ["Te", "8g", 0.2375, 0.2502, 0.8694]], "relaxed_in": "r²SCAN+rVV10", "starting_structure": "a calculated one from the Open Quantum Materials Database"}, "values": {"infrared_active_lines": 12, "strongest_line_cm-1": null}, "ground_state": {"method": "r²SCAN+rVV10", "program": "dft", "energy_above_hull_meV_per_atom": 46, "magnetic_order": "none"}, "notes_on_the_results": {"notes": ["In r²SCAN+rVV10 the least direct gap is only 0.21 eV, under our limit of 0.3 eV, below which the response to a field may not be converged. So the spectrum's numbers are only as calculated, and none but the number of lines counts as a value.", "The Born charges, as means over directions and each element's atoms, are 1.70 for Au, 2.91 for In, 2.38 for Al and −2.17 for Te. A line's dipole needn't follow from the mean Born charges, since their principal values run from −3.05 to −1.48 for Te.", "The lowest frequency is too near zero to tell whether the crystal would distort, since for such a vibration a real one under 20 cm⁻¹ can't be told from an imaginary one.", "The highest longitudinal wave lies at 305 cm⁻¹.", "Spin–orbit coupling more than halves the gap in r²SCAN+rVV10, so these values, which leave it out, may be far off."]}, "run_times": {"this_property": ["r²SCAN+rVV10 finite-difference Γ-point phonons with their ground state (8 atoms, 144 k-points): 2.5 min on 16 vCPUs (Intel Xeon).", "r²SCAN DFPT permittivity and Born charges with their ground state (8 atoms, 144 k-points, 9×9×9 k-mesh for the density and further k-points of its own for the field's response): 4.1 min on 16 vCPUs (Intel Xeon).", "Together these used 1.8 vCPU-hours."]}}